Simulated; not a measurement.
{"material": "amorphous SiO₂/largely crystalline HfO₂ with an oxide layer of 50% Gd and 50% Y", "family": "dipole layers between amorphous silica and largely crystalline hafnia", "design": {"dopant": "Y", "codopant": "Gd", "share": 50}, "added_cations_1e14_per_cm2": {"Gd": 3.63, "Y": 3.63}, "method": "Learned potentials made this structure. NEP89 quenched the two films, and PET-MAD relaxed them, and then, with every mass set to 25 u, melted the middle of the stack at 5000 K, held it at 3200 K for 4.5 ps, cooled it to 1400 K in 9 ps and then to 100 K, and relaxed it. r²SCAN in VASP at 420 eV (PAW, Γ point, dipole correction) then relaxed it for up to 12 steps, towards 0.12 eV/Å. Atoms tagged 0 stayed where the potentials put them, and those tagged 2 moved as one body. A threshold shift is the vacuum step of a blank, which is the same stack with a layer of HfO₂, less this stack's. The learned potential is poor for open 4f shells, so it melted Y in place of Gd, and only the DFT relaxation tells the two apart. There Gd is trivalent, with its 4f electrons held in the core, so their levels are left out of the gap. Our DFT code has no PAW file of Eu, Gd or Yb with 4f in the core, so VASP calculated these cells. The undoped ones are our DFT code's.", "check_against_measurements": "This method missed its check: for six elements, differences between mean shifts were 0.32 V off, where 0.25 was allowed and predicting no change gives 0.44. That supports a large change's direction, and not its size. The other quantities are unchecked. Measured with Gd alone, in other stacks: about −0.35 V from a cap of unknown dose, though +0.11 V without the gate's silicon overlayer (Caraveo-Frescas et al., Applied Physics Letters, 2012). Measured with Y alone, in other stacks: −0.14 V for 0.1 nm of its oxide, and −0.22 V for 0.7 nm (Zheng et al., IEEE Transactions on Electron Devices, 2022).", "limits": "There is no silicon channel, gate metal or fixed charge, and the layer was put at the interface by hand. The potentials have no explicit long-range electrostatics. PET-MAD's energies favour large dipoles more than r²SCAN's do, so it probably exaggerates differences between layers. The slab's free faces can set its gap. The melt's height is fixed by an assumed volume for each oxide, which the added thickness mostly repeats.", "note": "This is one small glass. Its step scatters from glass to glass by 0.6 to 1.2 V, depending on the layer, so only the mean of many is a prediction. A state's shares are of its weight inside VASP's PAW spheres, and another division would give other shares.", "zero_of_the_shifts": "The blank only adds HfO₂ to HfO₂, which should shift nothing, yet its vacuum step lies 0.26 ± 0.05 V from that of the stack with no layer, for an unknown cause. So the zero of these shifts is unsure by about that much, and those from the blank were mostly more negative than the measured ones.", "threshold_shift_of_all_cells_V": {"mean": -0.5, "standard_error": 0.072, "cells": 128, "mean_from_the_stack_with_no_layer": -0.236}, "r2SCAN": {"vacuum_step_hafnia_less_silica_eV": -0.936, "slab_gap_eV": 4.128, "highest_filled_state_shares": {"O": 0.89, "Si": 0.0, "Hf": 0.1, "Gd": 0.0, "Y": 0.0}, "lowest_empty_state_shares": {"O": 0.21, "Si": 0.0, "Hf": 0.7, "Gd": 0.05, "Y": 0.03}, "threshold_shift_V": -0.154, "largest_force_left_eV_per_angstrom": 0.086, "dopants": {"Gd": {"effective_coordination_number": 4.82, "oxygen_bond_angstrom": 2.259, "share_of_its_oxygens_on_Si": 0.53, "share_of_its_oxygens_on_Hf": 0.42}, "Y": {"effective_coordination_number": 5.65, "oxygen_bond_angstrom": 2.291, "share_of_its_oxygens_on_Si": 0.35, "share_of_its_oxygens_on_Hf": 0.65}}, "Si_O_Si_bridges": 42, "oxygens_on_one_Si": 13, "O_O_bonds": 0}, "structure_from_the_learned_potentials": {"cell_angstrom": [10.5, 10.5, 29.0], "elements": "O O O Si O O Si Si O O O O O O Si O O Si Si O O O Si O O Si Si Si Si O O O Si Si O O O O O O O O O Si O Si O O O O O O Si Si Si O Si O Si O Si O O Si O Si Si O O O O O O O Hf Hf O O O Hf O O O Hf O Hf Hf O O O O Hf O Hf O O Hf O Hf O Hf O O Hf O Hf O O O O O O Hf O O O O Hf Hf Hf O O O O O Hf O Hf O O O Hf Hf Hf O O Hf O Hf O O O O O Gd O O O Y O Y O Y O Gd O O Y Gd O O Gd O O", "tags": "01010100010011000111100111110000001010000111001100110011100000001111001121211112211112222111111121111222212212222111221122211112121121122122112111111111111111111111", "positions_angstrom": [[1.491, 1.993, 8.744], [2.165, 4.26, 10.075], [9.067, 2.102, 5.238], [4.835, 8.794, 11.967], [9.126, 8.83, 7.396], [0.686, 5.437, 11.663], [10.117, 4.784, 8.12], [3.852, 3.66, 6.407], [1.049, 8.034, 7.463], [4.485, 8.414, 10.42], [8.272, 7.332, 5.396], [5.706, 0.946, 7.965], [7.087, 2.17, 9.758], [0.499, 10.112, 8.842], [5.2, 6.271, 7.022], [8.322, 10.027, 5.201], [3.523, 3.583, 7.967], [0.572, 0.998, 9.633], [3.313, 3.836, 16.493], [9.266, 5.129, 13.074], [8.223, 8.842, 11.773], [2.605, 4.09, 5.495], [10.39, 8.672, 8.398], [1.032, 1.024, 11.154], [8.586, 6.336, 11.067], [8.467, 2.175, 10.684], [7.393, 10.1, 11.282], [9.53, 5.012, 11.342], [1.323, 4.971, 5.87], [8.034, 4.657, 5.592], [4.728, 7.453, 6.016], [4.507, 6.543, 8.469], [7.152, 0.854, 8.716], [3.943, 8.838, 6.312], [2.409, 6.964, 9.91], [4.949, 4.838, 6.317], [9.948, 4.694, 9.693], [9.481, 3.463, 7.416], [6.614, 1.457, 5.519], [8.233, 0.871, 7.497], [0.058, 4.29, 5.13], [7.362, 10.072, 9.663], [3.91, 1.435, 13.288], [3.675, 7.752, 9.157], [1.112, 4.947, 7.498], [1.286, 8.006, 5.85], [9.542, 1.58, 9.695], [3.682, 2.356, 10.497], [4.82, 10.1, 5.885], [6.773, 6.34, 7.283], [8.736, 3.511, 11.47], [9.964, 8.014, 9.787], [9.26, 3.594, 5.799], [5.319, 1.043, 6.375], [2.754, 2.982, 9.265], [3.539, 9.402, 12.705], [3.179, 0.04, 13.816], [9.29, 6.03, 7.48], [9.034, 8.709, 5.771], [0.013, 8.662, 5.122], [8.076, 6.075, 6.399], [2.578, 8.879, 5.462], [1.52, 6.485, 5.373], [8.101, 0.973, 5.874], [5.861, 10.143, 11.836], [2.17, 5.654, 10.906], [9.355, 7.737, 11.257], [10.429, 7.796, 12.436], [3.565, 8.89, 7.891], [4.25, 2.17, 5.979], [1.616, 0.455, 13.725], [7.944, 1.064, 11.816], [6.866, 5.449, 23.172], [8.642, 0.101, 17.762], [4.154, 5.686, 23.272], [7.586, 8.866, 18.803], [3.781, 2.302, 16.416], [5.854, 7.734, 19.04], [9.803, 4.846, 15.882], [4.271, 1.784, 23.311], [8.178, 0.335, 23.314], [3.518, 10.06, 15.33], [10.452, 5.153, 21.237], [3.903, 8.676, 19.33], [1.373, 6.609, 16.827], [6.936, 7.377, 22.485], [1.372, 3.642, 21.702], [5.233, 7.399, 23.704], [10.452, 3.567, 23.291], [6.539, 1.728, 17.071], [9.503, 3.187, 18.914], [0.385, 9.909, 17.96], [6.575, 5.894, 15.355], [4.872, 0.669, 16.537], [8.246, 1.481, 21.031], [2.257, 6.85, 20.169], [9.529, 9.157, 23.107], [3.698, 7.14, 17.951], [2.187, 5.688, 18.536], [8.035, 6.081, 18.099], [0.824, 2.419, 18.897], [7.995, 8.135, 23.878], [8.281, 6.259, 21.34], [9.144, 5.186, 22.865], [5.662, 2.033, 21.878], [2.633, 8.151, 16.247], [2.685, 2.193, 22.229], [4.865, 5.474, 21.457], [0.392, 1.456, 17.138], [2.3, 5.099, 22.708], [2.949, 0.076, 23.471], [8.454, 9.09, 21.396], [6.356, 3.955, 21.723], [4.517, 10.08, 18.098], [3.258, 9.579, 21.087], [1.977, 3.86, 19.755], [10.228, 6.846, 23.351], [4.144, 9.013, 22.941], [9.755, 6.681, 17.018], [7.975, 0.699, 15.92], [4.602, 3.734, 23.786], [5.462, 0.094, 23.431], [7.989, 3.374, 22.77], [6.247, 10.411, 15.219], [1.214, 0.523, 19.53], [8.887, 5.126, 19.622], [7.162, 3.955, 19.926], [9.356, 1.878, 22.648], [1.723, 3.739, 17.137], [0.177, 0.429, 23.258], [2.155, 8.976, 18.239], [0.148, 3.07, 15.788], [6.798, 0.194, 21.805], [5.623, 6.684, 17.195], [0.836, 9.345, 16.157], [2.848, 7.427, 23.167], [1.658, 0.297, 21.738], [3.303, 4.592, 15.072], [1.264, 6.904, 21.96], [5.769, 8.848, 21.538], [0.323, 2.018, 21.122], [9.612, 8.328, 18.375], [0.806, 8.873, 22.074], [6.744, 10.446, 19.658], [7.804, 4.342, 14.375], [3.168, 5.607, 12.169], [4.562, 7.424, 15.651], [1.895, 7.654, 14.441], [7.634, 1.885, 19.014], [7.024, 8.299, 16.898], [0.614, 5.91, 13.975], [8.764, 2.417, 15.229], [1.977, 2.333, 12.479], [9.409, 7.355, 15.141], [0.208, 9.201, 14.088], [5.959, 3.89, 13.131], [0.09, 5.629, 18.658], [7.194, 8.24, 14.714], [4.619, 5.795, 13.851], [0.943, 3.428, 14.067], [8.712, 9.911, 14.612], [5.402, 2.22, 11.899], [5.607, 7.726, 12.895], [4.048, 4.781, 17.604]]}, "structure_after_r2SCAN": {"cell_angstrom": [10.5, 10.5, 29.0], "elements": "O O O Si O O Si Si O O O O O O Si O O Si Si O O O Si O O Si Si Si Si O O O Si Si O O O O O O O O O Si O Si O O O O O O Si Si Si O Si O Si O Si O O Si O Si Si O O O O O O O Hf Hf O O O Hf O O O Hf O Hf Hf O O O O Hf O Hf O O Hf O Hf O Hf O O Hf O Hf O O O O O O Hf O O O O Hf Hf Hf O O O O O Hf O Hf O O O Hf Hf Hf O O Hf O Hf O O O O O Gd O O O Y O Y O Y O Gd O O Y Gd O O Gd O O", "tags": "01010100010011000111100111110000001010000111001100110011100000001111001121211112211112222111111121111222212212222111221122211112121121122122112111111111111111111111", "positions_angstrom": [[1.491, 1.993, 8.744], [2.112, 4.281, 9.986], [9.067, 2.102, 5.238], [4.821, 8.844, 11.884], [9.126, 8.83, 7.396], [0.685, 5.419, 11.611], [10.117, 4.784, 8.12], [3.852, 3.66, 6.407], [1.049, 8.034, 7.463], [4.49, 8.428, 10.355], [8.272, 7.332, 5.396], [5.706, 0.946, 7.965], [7.096, 2.149, 9.776], [0.507, 10.095, 8.866], [5.2, 6.271, 7.022], [8.322, 10.027, 5.201], [3.523, 3.583, 7.967], [0.566, 1.001, 9.623], [3.235, 3.774, 16.292], [9.252, 5.176, 13.004], [8.17, 8.77, 11.735], [2.605, 4.09, 5.495], [10.39, 8.672, 8.398], [0.992, 1.046, 11.152], [8.538, 6.28, 10.978], [8.505, 2.145, 10.679], [7.405, 10.074, 11.251], [9.526, 4.991, 11.318], [1.323, 4.971, 5.87], [8.034, 4.657, 5.592], [4.728, 7.453, 6.016], [4.507, 6.543, 8.469], [7.152, 0.854, 8.716], [3.943, 8.838, 6.312], [2.372, 6.988, 9.858], [4.949, 4.838, 6.317], [9.936, 4.648, 9.682], [9.481, 3.463, 7.416], [6.614, 1.457, 5.519], [8.233, 0.871, 7.497], [0.058, 4.29, 5.13], [7.382, 10.055, 9.632], [3.946, 1.475, 13.224], [3.657, 7.752, 9.133], [1.112, 4.947, 7.498], [1.286, 8.006, 5.85], [9.543, 1.59, 9.633], [3.648, 2.388, 10.473], [4.82, 10.1, 5.885], [6.773, 6.34, 7.283], [8.756, 3.473, 11.479], [9.92, 7.978, 9.739], [9.26, 3.594, 5.799], [5.319, 1.043, 6.375], [2.73, 2.993, 9.242], [3.501, 9.474, 12.554], [3.178, 0.093, 13.694], [9.29, 6.03, 7.48], [9.034, 8.709, 5.771], [0.013, 8.662, 5.122], [8.076, 6.075, 6.399], [2.578, 8.879, 5.462], [1.52, 6.485, 5.373], [8.101, 0.973, 5.874], [5.867, 10.173, 11.768], [2.144, 5.659, 10.831], [9.302, 7.677, 11.189], [10.424, 7.747, 12.312], [3.565, 8.89, 7.891], [4.25, 2.17, 5.979], [1.633, 0.553, 13.647], [8.037, 0.996, 11.786], [6.776, 5.47, 22.864], [8.623, 0.107, 17.558], [4.064, 5.708, 22.964], [7.6, 8.918, 18.628], [3.728, 2.246, 16.247], [5.889, 7.774, 18.834], [9.756, 4.836, 15.747], [4.181, 1.805, 23.004], [8.088, 0.356, 23.006], [3.511, 10.028, 15.173], [10.357, 5.16, 20.944], [3.896, 8.661, 19.108], [1.374, 6.586, 16.574], [6.846, 7.398, 22.178], [1.282, 3.664, 21.395], [5.143, 7.42, 23.397], [10.362, 3.588, 22.983], [6.508, 1.724, 16.81], [9.456, 3.203, 18.581], [0.391, 9.906, 17.718], [6.588, 5.94, 15.232], [4.861, 0.643, 16.322], [8.168, 1.491, 20.742], [2.191, 6.848, 19.906], [9.439, 9.178, 22.799], [3.717, 7.116, 17.762], [2.168, 5.677, 18.286], [8.002, 6.106, 17.847], [0.767, 2.416, 18.637], [7.905, 8.156, 23.571], [8.191, 6.28, 21.033], [9.054, 5.207, 22.558], [5.571, 2.054, 21.571], [2.652, 8.147, 16.056], [2.595, 2.214, 21.922], [4.774, 5.495, 21.149], [0.357, 1.416, 16.902], [2.21, 5.12, 22.401], [2.859, 0.097, 23.163], [8.363, 9.111, 21.089], [6.266, 3.976, 21.416], [4.502, 10.034, 17.852], [3.17, 9.601, 20.8], [1.911, 3.864, 19.481], [10.138, 6.867, 23.044], [4.054, 9.034, 22.633], [9.75, 6.705, 16.831], [7.948, 0.665, 15.718], [4.512, 3.755, 23.478], [5.372, 0.115, 23.124], [7.899, 3.395, 22.462], [6.233, 10.386, 15.0], [1.185, 0.531, 19.276], [8.843, 5.124, 19.345], [7.114, 3.971, 19.646], [9.266, 1.899, 22.34], [1.642, 3.689, 16.909], [0.086, 0.45, 22.951], [2.145, 8.959, 18.022], [0.071, 3.056, 15.613], [6.708, 0.215, 21.498], [5.691, 6.764, 17.009], [0.854, 9.318, 15.943], [2.757, 7.448, 22.859], [1.568, 0.318, 21.43], [3.242, 4.516, 14.865], [1.174, 6.925, 21.652], [5.679, 8.869, 21.23], [0.228, 2.052, 20.809], [9.612, 8.348, 18.149], [0.716, 8.894, 21.767], [6.674, 10.488, 19.382], [7.779, 4.339, 14.282], [3.201, 5.574, 12.026], [4.575, 7.445, 15.483], [1.963, 7.662, 14.236], [7.58, 1.926, 18.737], [7.044, 8.344, 16.698], [0.609, 5.94, 13.925], [8.731, 2.376, 15.046], [1.993, 2.421, 12.412], [9.445, 7.36, 14.957], [0.234, 9.256, 13.867], [5.923, 3.935, 13.04], [0.055, 5.637, 18.418], [7.218, 8.234, 14.511], [4.601, 5.81, 13.731], [0.87, 3.455, 13.918], [8.711, 9.905, 14.421], [5.424, 2.25, 11.81], [5.591, 7.765, 12.788], [3.931, 4.72, 17.418]]}, "run_times": ["melt and quench of 2 cells with the learned potential PET-MAD, 64 runs (164 atoms): 1,919 to 4,267 s each on 4 vCPUs (AMD EPYC, Intel Xeon).", "r²SCAN relaxation in VASP, 128 runs (164 atoms): 941 to 3,904 s each on 16 vCPUs (AMD EPYC, Intel Xeon).", "HSE06 single point in VASP, 4 runs (164 atoms): 1,253 to 2,311 s each on 16 vCPUs (AMD EPYC, Intel Xeon)."]}